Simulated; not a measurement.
{"formula": "Ni5RuZn6", "space_group": "Cmmm", "property": "electric field gradients and quadrupole couplings", "method": {"name": "r²SCAN", "program": "our DFT code", "known_error": "In our tests on 74 crystals, 83 quadrupole couplings of various elements lay typically 10% from the measured ones, and within 25% four times in five, though small ones can be far off."}, "notes": ["The gradients are for atoms at rest. Vzz is the tensor's principal value of largest size. A coupling is the size of eQVzz/h, for the isotope's tabulated quadrupole moment Q (Stone, IAEA, INDC(NDS)-0833, 2021). A site's number counts its element's sites in the structure's order."], "caution": "Some of these results are doubtful; see the notes after them.", "structure": {"cell": {"a": 4.037, "b": 12.096, "c": 5.836}, "sites": [["Ni", "2a", 0, 0, 0], ["Ni", "4i", 0, 0.3327, 0], ["Ni", "4j", 0, 0.3329, 0.5], ["Ru", "2d", 0, 0, 0.5], ["Zn", "4l", 0, 0.5, 0.2413], ["Zn", "8n", 0, 0.1694, 0.2468]], "relaxed_in": "r²SCAN", "starting_structure": "a calculated one from the Alexandria database"}, "values": {"sites": {"Ni1": {"Vzz_1e21_V_per_m2": -0.84, "asymmetry": 0.2, "isotope": "61Ni", "quadrupole_coupling_size_MHz": 3.29, "highest_NQR_line_MHz": 1.66}, "Ni2": {"Vzz_1e21_V_per_m2": null}, "Ni3": {"Vzz_1e21_V_per_m2": -0.88, "asymmetry": 0.51, "isotope": "61Ni", "quadrupole_coupling_size_MHz": 3.44, "highest_NQR_line_MHz": 1.79}, "Ru": {"Vzz_1e21_V_per_m2": null}, "Zn1": {"Vzz_1e21_V_per_m2": 2.16, "asymmetry": 0.74, "Vzz_axis": "along b", "isotope": "67Zn", "quadrupole_coupling_size_MHz": 6.38, "highest_NQR_line_MHz": 1.76}, "Zn2": {"Vzz_1e21_V_per_m2": -1.67, "asymmetry": 0.21, "Vzz_axis": "along its bonds to Ni and Ru", "isotope": "67Zn", "quadrupole_coupling_size_MHz": 4.92, "highest_NQR_line_MHz": 1.46}}}, "ground_state": {"method": "r²SCAN", "program": "our DFT code", "energy_above_hull_meV_per_atom": 23, "magnetic_order": "none"}, "notes_on_the_results": {"notes": ["In 10²¹ V/m², Vzz comes out as +0.28 (asymmetry 0.40) at Ni2 and +0.4 (asymmetry 0.86) at Ru. That isn't given as a value, since it changes much with the k-points.", "The gradient at Ni1 and Ni3 is less sure than the known error says. In our repeats of gradients over 0.3 × 10²¹ V/m² that passed our other checks, our DFT code's and VASP's sizes differed by over a quarter at 17 of 48 sites of Ni and 12 of 44 of Ir, against 4% of all others.", "At Ni1 and Ni3, a coarser mesh of k-points may change the gradient by up to a quarter, or by 0.04 × 10²¹ V/m² where it is small.", "Where the asymmetry is near 1, Vzz's sign and axis say little."]}, "run_times": {"this_property": ["Our DFT code, r²SCAN single point with electric field gradients (12 atoms, 1,344 k-points): 24 s on 16 vCPUs (AMD EPYC).", "Our DFT code, r²SCAN single point with electric field gradients (12 atoms, 576 k-points): 32 s on 4 vCPUs (AMD EPYC).", "Together these used 8.5 vCPU-minutes."]}}